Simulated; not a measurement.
{"formula": "PtGeS", "space_group": "P2_13", "property": "band gap", "method": {"name": "HSE06, without phonons or spin–orbit coupling, but for the values that name the coupling", "program": "dft", "known_error": "In our tests on nine compounds of Pd, Pt or Ir without moments, none an oxide, fluoride or chloride, HSE06 missed the measured gap by 0.3 eV on average, either way."}, "notes": ["HSE06's band edges were sought on its k-mesh, at points where the ground state's bands lie at or near their edges, and where its own levels pointed to a narrower gap. So a place that symmetry doesn't fix is usually taken from those bands, and is only rough.", "The change that spin–orbit coupling makes to the gap is from HSE06 made self-consistent with it.", "Coordinates of k are in the reciprocal axes of the conventional cell."], "values": {"band_gap_eV": 1.53, "gap_type": "indirect", "valence_top_at": "near k = (0.4, 0.37, 0)", "conduction_bottom_at": "near k = (0.2, 0, 0)", "least_direct_gap_eV": 1.92, "least_direct_gap_at": "near k = (0.34, 0.27, 0)", "band_gap_with_spin_orbit_eV": 1.52, "least_direct_gap_with_spin_orbit_eV": 1.88}, "structure": {"cell": {"a": 5.901}, "sites": [["Pt", "4a", 0.2508, 0.2508, 0.2508], ["Ge", "4a", 0.8636, 0.8636, 0.8636], ["S", "4a", 0.6357, 0.6357, 0.6357]], "relaxed_in": "r²SCAN", "starting_structure": "a guess, made by putting other elements into another crystal's structure, and relaxing or resizing it with learned potentials"}, "ground_state": {"method": "r²SCAN", "program": "dft", "energy_above_hull_meV_per_atom": 18, "band_gap_eV": 1.21, "band_gap_with_spin_orbit_eV": 1.2, "magnetic_order": "none"}, "notes_on_the_results": {"notes": ["The remaining notes are on the crystal's structure and ground state.", "The crystal lies 18 meV per atom above another structure of this formula, one from the Materials Project in space group Pca2_1."]}, "run_times": {"this_property": ["HSE06 single point with band energies, 3 runs (12 atoms): from 14 s (3×3×3 k-mesh, bands at 3 k-points) to 36 s (5×5×5 k-mesh, bands at 6 k-points) on 16 vCPUs (AMD EPYC), summing to 74 s.", "HSE06+SOC single point with band energies (12 atoms, 3×3×3 k-mesh, bands at 3 k-points): 1.7 min on 16 vCPUs (AMD EPYC).", "Together these used 47 vCPU-minutes."]}}